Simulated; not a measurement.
{"formula": "Al2Si4O11", "space_group": "P-1", "property": "Raman spectrum", "method": {"name": "harmonic modes at Γ, from force constants by displacements in r²SCAN+rVV10, and Born charges and Raman tensors by perturbation theory in r²SCAN, with Placzek's formula for a powder's areas at 532 nm and 300 K, off resonance", "program": "The DFT code, with our own scripts for the modes, their symmetries and their areas", "known_error": "In our tests on 40 insulators, half of 110 measured Raman lines were met within 1.4%, and nine in ten within 7%; the line of largest area was the one that is measured strongest in 8 of 10 crystals (whose spectra we took from memory), and no efficiency was set against a measured one."}, "notes": ["Strongest means of largest area. Widths aren't calculated, and a narrow line may stand taller.", "Only a few kinds of bond are examined in naming a mode's motion, so it may also stretch others.", "The remaining notes are on the crystal's structure and ground state.", "The gap in r²SCAN+rVV10 is typically 20 to 30% too narrow, by our tests."], "values": {"lines_allowed_by_symmetry": 24, "strongest_line_cm-1": 250, "strongest_line_percent_of_area": 40, "strongest_line_efficiency_1e-9_per_cm_per_sr": 28, "total_efficiency_1e-9_per_cm_per_sr": 71, "lines": [{"frequency_cm-1": 96, "symmetry": "Ag", "area_percent_of_strongest": 13, "kinetic_energy_and_motion": "O 60%, Si 40%"}, {"frequency_cm-1": 100, "symmetry": "Ag", "area_percent_of_strongest": 14, "kinetic_energy_and_motion": "O 55%, Si 45%"}, {"frequency_cm-1": 153, "symmetry": "Ag", "area_percent_of_strongest": 30, "kinetic_energy_and_motion": "O 93%"}, {"frequency_cm-1": 195, "symmetry": "Ag", "area_percent_of_strongest": 7, "kinetic_energy_and_motion": "O 91%"}, {"frequency_cm-1": 250, "symmetry": "Ag", "area_percent_of_strongest": 100, "kinetic_energy_and_motion": "O 62%, Si 37%"}, {"frequency_cm-1": 293, "symmetry": "Ag", "area_percent_of_strongest": 2, "kinetic_energy_and_motion": "O 76%"}, {"frequency_cm-1": 301, "symmetry": "Ag", "area_percent_of_strongest": "<1", "kinetic_energy_and_motion": "O 54%, Al 42%"}, {"frequency_cm-1": 369, "symmetry": "Ag", "area_percent_of_strongest": 2, "kinetic_energy_and_motion": "Al 42%, O 34%, Si 24%"}, {"frequency_cm-1": 383, "symmetry": "Ag", "area_percent_of_strongest": 6, "kinetic_energy_and_motion": "O 91%"}, {"frequency_cm-1": 397, "symmetry": "Ag", "area_percent_of_strongest": 3, "kinetic_energy_and_motion": "O 45%, Si 38%, Al 17%"}, {"frequency_cm-1": 405, "symmetry": "Ag", "area_percent_of_strongest": 5, "kinetic_energy_and_motion": "O 78%, Si 19%"}, {"frequency_cm-1": 458, "symmetry": "Ag", "area_percent_of_strongest": "<1", "kinetic_energy_and_motion": "O 70%, Si 28%"}, {"frequency_cm-1": 504, "symmetry": "Ag", "area_percent_of_strongest": 5, "kinetic_energy_and_motion": "O 89%"}, {"frequency_cm-1": 559, "symmetry": "Ag", "area_percent_of_strongest": "<1", "kinetic_energy_and_motion": "Al 52%, O 33%; stretches Al–O"}, {"frequency_cm-1": 624, "symmetry": "Ag", "area_percent_of_strongest": 2, "kinetic_energy_and_motion": "Al 80%, O 15%"}, {"frequency_cm-1": 666, "symmetry": "Ag", "area_percent_of_strongest": 1, "kinetic_energy_and_motion": "O 72%, Al 24%; stretches Al–O"}, {"frequency_cm-1": 704, "symmetry": "Ag", "area_percent_of_strongest": 32, "kinetic_energy_and_motion": "Si 42%, O 41%, Al 17%"}, {"frequency_cm-1": 804, "symmetry": "Ag", "area_percent_of_strongest": 16, "kinetic_energy_and_motion": "Si 73%, O 27%; stretches Si–O"}, {"frequency_cm-1": 840, "symmetry": "Ag", "area_percent_of_strongest": 1, "kinetic_energy_and_motion": "Si 82%, O 18%; stretches Si–O"}, {"frequency_cm-1": 969, "symmetry": "Ag", "area_percent_of_strongest": "<1", "kinetic_energy_and_motion": "O 84%, Si 16%; stretches Si–O"}, {"frequency_cm-1": 1035, "symmetry": "Ag", "area_percent_of_strongest": 2, "kinetic_energy_and_motion": "O 72%, Si 28%; stretches Si–O"}, {"frequency_cm-1": 1051, "symmetry": "Ag", "area_percent_of_strongest": "<1", "kinetic_energy_and_motion": "O 80%, Si 20%; stretches Si–O"}, {"frequency_cm-1": 1090, "symmetry": "Ag", "area_percent_of_strongest": 10, "kinetic_energy_and_motion": "O 69%, Si 31%; stretches Si–O"}, {"frequency_cm-1": 1136, "symmetry": "Ag", "area_percent_of_strongest": "<1", "kinetic_energy_and_motion": "O 87%; stretches Si–O"}], "optical_modes_by_where_symmetry_allows_them": {"Raman": "24Ag", "infrared": "24Au"}, "mean_electronic_permittivity": 2.37}, "structure": {"cell": {"a": 5.182, "b": 5.189, "c": 9.364, "alpha": 85.86, "beta": 79.27, "gamma": 61.36}, "sites": [["Al", "2i", 0.1879, 0.1873, -0.0002], ["Si", "2i", 0.2324, 0.5103, 0.7021], ["Si", "2i", 0.4129, 0.137, 0.2993], ["O", "1a", 0, 0, 0], ["O", "2i", 0.0613, 0.2812, 0.3687], ["O", "2i", 0.1163, 0.4895, 0.8749], ["O", "2i", 0.3998, 0.1813, 0.6319], ["O", "2i", 0.461, 0.6432, 0.6755], ["O", "2i", 0.449, 0.0757, 0.1259]], "relaxed_in": "r²SCAN+rVV10", "starting_structure": "a measured one from the Crystallography Open Database"}, "ground_state": {"method": "r²SCAN+rVV10", "program": "dft", "energy_above_hull_meV_per_atom": 56, "magnetic_order": "none"}, "notes_on_the_results": {"notes": ["In the vibration at 250 cm⁻¹, with the largest move of an atom taken as 0.1 Å, the first-order changes of length include 0.00 to +0.02 Å for Si–O (1.61 to 1.64 Å long, and changing most at 1.64) and +0.01 to +0.03 Å for Al–O (1.67 to 1.93 Å long, and changing most at 1.93).", "A separate calculation of its harmonic spectrum, by frozen waves, found no imaginary mode at its own wavevectors."]}, "run_times": {"this_property": ["r²SCAN+rVV10 finite-difference Γ-point phonons with their ground state (17 atoms, 60 k-points): 2.6 min on 16 vCPUs (AMD EPYC).", "r²SCAN DFPT permittivity and Born charges with their ground state (17 atoms, 60 k-points, further k-points of its own for the field's response): 35 s on 16 vCPUs (Intel Xeon).", "r²SCAN DFPT Raman tensors and χ⁽²⁾ with their ground state (17 atoms, 18 k-points, 75-point k-mesh for the density and further k-points of its own for the field's response): 39 s on 16 vCPUs (AMD EPYC).", "Together these used 62 vCPU-minutes."]}}